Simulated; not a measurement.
{"formula": "CaIn2P2", "space_group": "P6_3/mmc", "property": "shifts of the vibrations at Γ with pressure", "method": {"name": "harmonic modes at Γ, from force constants by perturbation theory in r²SCAN, in cells with 2% less and more volume, with the shape and atoms relaxed", "program": "The DFT code, with our own scripts for the modes and their slopes", "known_error": "In our tests on 14 insulators without moments, half of 62 measured slopes, all under 10 cm⁻¹ per GPa, were met within 0.4, and nine in ten within 1.1."}, "notes": ["A Grüneisen parameter is −d ln ν/d ln V, and a slope is that times the frequency over the bulk modulus, both at zero pressure and 0 K.", "Under 50 cm⁻¹ neither a Grüneisen parameter nor a slope counts as a value, since a small error in the forces can change them much.", "In our tests, two codes' Grüneisen parameters differed by up to 0.15 for lines above 170 cm⁻¹, and mostly by up to 0.4 for those from 90 to 150, and none under 90 was compared. For a line near 90 cm⁻¹ that pressure softens fast, they were −5.9 and −4.4.", "Polar modes are taken at their transverse frequencies."], "values": {"highest_mode_slope_cm-1_per_GPa": 5.9, "highest_mode_gruneisen_parameter": 1.17, "least_gruneisen_parameter_of_modes_from_50_cm-1": 0.6, "modes": [{"frequency_cm-1": 40, "symmetry": "E2u", "allowed_in": "neither Raman nor infrared", "gruneisen_parameter": null, "slope_cm-1_per_GPa": null, "kinetic_energy_and_motion": "In 71%, P 16%"}, {"frequency_cm-1": 55, "symmetry": "E2g", "allowed_in": "Raman", "gruneisen_parameter": 1.9, "slope_cm-1_per_GPa": 1.7, "kinetic_energy_and_motion": "In 87%"}, {"frequency_cm-1": 65, "symmetry": "E1g", "allowed_in": "Raman", "gruneisen_parameter": 0.6, "slope_cm-1_per_GPa": 0.7, "kinetic_energy_and_motion": "In 89%"}, {"frequency_cm-1": 79, "symmetry": "B1g", "allowed_in": "neither Raman nor infrared", "gruneisen_parameter": 1.1, "slope_cm-1_per_GPa": 1.4, "kinetic_energy_and_motion": "In 88%"}, {"frequency_cm-1": 119, "symmetry": "B2u", "allowed_in": "neither Raman nor infrared", "gruneisen_parameter": 1.7, "slope_cm-1_per_GPa": 3.3, "kinetic_energy_and_motion": "In 43%, P 29%, Ca 28%"}, {"frequency_cm-1": 135, "symmetry": "E2u", "allowed_in": "neither Raman nor infrared", "gruneisen_parameter": 2.0, "slope_cm-1_per_GPa": 4.4, "kinetic_energy_and_motion": "Ca 79%, In 19%"}, {"frequency_cm-1": 136, "symmetry": "E1u", "allowed_in": "infrared", "gruneisen_parameter": 2.0, "slope_cm-1_per_GPa": 4.6, "kinetic_energy_and_motion": "Ca 80%, In 19%"}, {"frequency_cm-1": 163, "symmetry": "A1g", "allowed_in": "Raman", "gruneisen_parameter": 1.6, "slope_cm-1_per_GPa": 4.5, "kinetic_energy_and_motion": "In 79%, P 21%"}, {"frequency_cm-1": 206, "symmetry": "A2u", "allowed_in": "infrared", "gruneisen_parameter": 1.12, "slope_cm-1_per_GPa": 3.8, "kinetic_energy_and_motion": "Ca 75%, In 21%"}, {"frequency_cm-1": 224, "symmetry": "A2u", "allowed_in": "infrared", "gruneisen_parameter": 1.96, "slope_cm-1_per_GPa": 7.3, "kinetic_energy_and_motion": "P 78%"}, {"frequency_cm-1": 226, "symmetry": "B2u", "allowed_in": "neither Raman nor infrared", "gruneisen_parameter": 1.06, "slope_cm-1_per_GPa": 4.0, "kinetic_energy_and_motion": "In 50%, Ca 46%"}, {"frequency_cm-1": 259, "symmetry": "E2u", "allowed_in": "neither Raman nor infrared", "gruneisen_parameter": 1.86, "slope_cm-1_per_GPa": 8.0, "kinetic_energy_and_motion": "P 82%; stretches In–P"}, {"frequency_cm-1": 259, "symmetry": "E1g", "allowed_in": "Raman", "gruneisen_parameter": 1.66, "slope_cm-1_per_GPa": 7.1, "kinetic_energy_and_motion": "P 89%; stretches In–P"}, {"frequency_cm-1": 260, "symmetry": "E1u", "allowed_in": "infrared", "gruneisen_parameter": 1.84, "slope_cm-1_per_GPa": 8.0, "kinetic_energy_and_motion": "P 80%; stretches In–P"}, {"frequency_cm-1": 260, "symmetry": "E2g", "allowed_in": "Raman", "gruneisen_parameter": 1.65, "slope_cm-1_per_GPa": 7.1, "kinetic_energy_and_motion": "P 87%; stretches In–P"}, {"frequency_cm-1": 281, "symmetry": "B1g", "allowed_in": "neither Raman nor infrared", "gruneisen_parameter": 0.98, "slope_cm-1_per_GPa": 4.6, "kinetic_energy_and_motion": "P 88%; stretches In–P"}, {"frequency_cm-1": 286, "symmetry": "A1g", "allowed_in": "Raman", "gruneisen_parameter": 0.99, "slope_cm-1_per_GPa": 4.7, "kinetic_energy_and_motion": "P 79%, In 21%; stretches In–P"}, {"frequency_cm-1": 303, "symmetry": "B2u", "allowed_in": "neither Raman nor infrared", "gruneisen_parameter": 1.17, "slope_cm-1_per_GPa": 5.9, "kinetic_energy_and_motion": "P 67%, Ca 26%"}], "bulk_modulus_GPa": 60, "percent_change_of_axes_for_1_percent_of_volume": {"a": 0.33, "c": 0.34}}, "structure": {"cell": {"a": 4.048, "c": 17.479}, "sites": [["Ca", "2a", 0, 0, 0], ["In", "4f", "1/3", "2/3", 0.1701], ["P", "4f", "1/3", "2/3", 0.6027]], "relaxed_in": "r²SCAN", "starting_structure": "a measured one from the Crystallography Open Database"}, "ground_state": {"method": "r²SCAN", "program": "dft", "energy_above_hull_meV_per_atom": 0, "magnetic_order": "none"}, "notes_on_the_results": {"notes": ["A separate calculation of its harmonic spectrum, by frozen waves, found no imaginary mode at its own wavevectors.", "The remaining notes are on the crystal's structure and ground state.", "At its size, the gap in r²SCAN is typically 20 to 40% too narrow, by our tests, and can be under half the real one."]}, "run_times": {"this_property": ["r²SCAN relaxation in a fixed cell, 5 runs (10 atoms, 243 k-points): from 4 s (1 step) to 8 s (3 steps) on 16 vCPUs (AMD EPYC), summing to 33 s.", "r²SCAN DFPT Γ-point phonons with their ground state, 4 runs (10 atoms): from 55 s (128 k-points) to 91 s (432 k-points) on 16 vCPUs, summing to 4.4 min.", "Together these used 79 vCPU-minutes."]}}